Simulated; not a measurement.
{"formula": "BiTeO4", "space_group": "C2", "property": "point defect", "of": {"defect": "F on O's site", "site": ["O", "4c", 0.0989, 0.3019, 0.3584]}, "method": {"name": "HSE06 supercell at one k-point, with the atoms held where r²SCAN left them after a search in PBEsol, and corrected for its size", "program": "VASP 6.6.1, with our DFT code for the band gap and the permittivities, and pydefect 0.10.1 for the correction", "known_error": "Twenty donors' levels were 0.13 eV from measured ones on average, but the eight deeper than 0.1 eV were 0.3 off and the worst 1.2."}, "notes": ["Only the nearest neighbours are listed, so longer bonds may be left out.", "In such a compound of Bi, HSE06's gap may be too wide as well as too narrow, and the levels' depths err with it.", "The remaining notes are on the crystal's structure and ground state.", "With spin–orbit coupling a gap in r²SCAN is usually too narrow, so it needn't be nearer the real one than the gap without."], "caution": "Some of these results are doubtful; see the notes after them.", "values": {"host_band_gap_eV": 3.74, "stable_charges": [1, -1], "transition_levels": [{"charges": "+1/-1", "above_valence_band_eV": 2.42, "below_conduction_band_eV": 1.33}]}, "structure": {"cell": {"a": 12.788, "b": 5.608, "c": 10.306, "beta": 114.56}, "sites": [["Bi", "2a", 0, 0, 0], ["Bi", "2b", 0, 0.0673, 0.5], ["Bi", "4c", 0.2251, 0.5085, 0.0986], ["Te", "4c", -0.0006, 0.552, 0.2493], ["Te", "4c", 0.2328, 0.6301, 0.6354], ["O", "4c", 0.0685, 0.767, 0.4058], ["O", "4c", 0.0784, 0.331, 0.9065], ["O", "4c", 0.1003, 0.6675, 0.1662], ["O", "4c", 0.0989, 0.3019, 0.3584], ["O", "4c", 0.1033, 0.7924, 0.874], ["O", "4c", 0.111, 0.4527, 0.6699], ["O", "4c", 0.1833, 0.9416, 0.6541], ["O", "4c", 0.1849, 0.148, 0.1585]], "relaxed_in": "r²SCAN", "starting_structure": "a calculated one from the Alexandria database"}, "ground_state": {"method": "r²SCAN", "program": "our DFT code", "energy_above_hull_meV_per_atom": 0, "magnetic_order": "none"}, "notes_on_the_results": {"notes": ["Charges from +1 to −1 were calculated, in a supercell of 72 atoms whose images lie 10.3 Å apart. There, at one mean-value k-point, away from Γ, VASP relaxed 13 defect structures with PBEsol, and then, with r²SCAN, the best at each charge that the defect held. A relaxation stops, often at its first step in the second functional, once it is predicted to gain under 4 meV more in the first or 8 meV in the second, and that gain is counted. One that runs out of steps may have up to 50 meV left. The size correction (after Kumagai and Oba) uses a static permittivity of 24 to 67 by axis. Of three sites it is on the one that is lowest at a charge of +1, by 0.07 and 0.15 eV in PBEsol. Its other charges were started only there, and on another site its levels may differ. Of the eight sites that O has, only three were calculated.", "VASP then ran HSE06 on four of the defect's structures and on the perfect cell, with the atoms held. Those are the states that were stable in r²SCAN or might become so, and the hybrid hasn't tested any other charge. The valence-band top is the perfect cell's highest level, moved by r²SCAN's step from its k-point to the true top, and the gap of 3.7 eV is HSE06's by our DFT code. These values leave out spin–orbit coupling, which narrows the ground state's gap by 0.18 eV.", "As the Fermi level rises through the gap, the defect's charge goes from +1 to −1. (+1/−1) lies 2.42 eV above the valence-band top and 1.33 eV below the conduction-band bottom. It takes more than one electron at once (negative U), and there the charge 0 lies 0.57 eV higher.", "Counting from the valence-band top, the study from r²SCAN's energies, in the same gap, has (+1/−1) at 2.45 eV.", "At a charge of +1, it has 1 Te at 1.99 Å, where O had 1 Te at 1.91 Å. At a charge of −1, it has 1 Te at 2.17 Å and 1 Bi at 2.61 Å, where O had 2 Te at 1.91 to 2.33 Å and 1 Bi at 2.64 Å (of which 1 Te is now 2.69 Å away), and lies 0.9 Å off the site.", "Another form of this crystal is 4 meV per atom lower, so this one may be unstable to a distortion that this supercell can't hold.", "The remaining notes are on the crystal's structure and ground state.", "Without spin–orbit coupling, a wide gap in r²SCAN of an oxide of Bi is typically within about 10% of the measured edge of absorption."]}, "run_times": {"this_property": ["Our DFT code, r²SCAN single point (24 atoms, 30 k-points): 22 s on 4 vCPUs (AMD EPYC).", "Our DFT code, HSE06 single point with band energies (24 atoms, 30 k-points, bands at 4 k-points): 3.7 min on 16 vCPUs (AMD EPYC).", "Our DFT code, r²SCAN single point with band energies (24 atoms, 60 k-points, bands at 4 k-points): 12 s on 16 vCPUs (AMD EPYC).", "Our DFT code, r²SCAN DFPT Γ-point phonons, permittivity and Born charges with their ground state (24 atoms, 30 k-points, further k-points of its own for the field's response): 97 s on 16 vCPUs (AMD EPYC).", "pydefect, finite-size charge corrections, 22 runs: 2 to 5 s each on 4 vCPUs, summing to 55 s.", "Its runs, timed or not, include those on the perfect crystal, and the semilocal search for the defect's structures."]}}